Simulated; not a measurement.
{"formula": "CaCr2(P2O7)2", "space_group": "P1", "property": "magnetic ground state among collinear orders", "method": {"name": "r²SCAN+U (U = 1 eV on Cr)", "program": "dft", "known_error": "On oxides and halides with a U in our tests, it told rightly whether a magnet has a net moment or is an antiferromagnet in 158 of 184, missed measured ordered moments by 0.3 μB on average, and gave an order to 10 of 11 that really have none. Its competing phases and elements may have used one too. Put on one zero, their energies agreed within 0.13 meV per atom in nine of ten, but about one magnetic run in fifty ended in another state."}, "notes": ["The moments are spins alone, and a site's is that within a sphere whose radius is about 0.4 of its atom's shortest bond.", "A label such as Cr1 counts that element's sites, in the structure's order.", "In our tests on oxides, the gap in r²SCAN with a U missed measured ones by 0.5 eV on average, and was about as often too wide as too narrow."], "caution": "Some of these results are doubtful; see the notes after them.", "structure": {"cell": {"a": 6.276, "b": 6.311, "c": 6.923, "alpha": 65.06, "beta": 86.52, "gamma": 82.13}, "sites": [["Ca", "1a", -0.0132, -0.0024, 0.007], ["Cr", "1a", 0.5365, 0.5625, 0.1254], ["Cr", "1a", 0.8247, 0.7178, 0.7015], ["P", "1a", 0.0526, 0.4327, 0.1634], ["P", "1a", 0.3067, 0.8494, 0.6784], ["P", "1a", 0.5683, 0.9853, 0.2702], ["P", "1a", 0.7821, 0.2998, 0.5644], ["O", "1a", 0.1252, 0.2426, 0.0958], ["O", "1a", 0.1362, 0.7017, 0.675], ["O", "1a", 0.2184, 0.5948, 0.1492], ["O", "1a", 0.2342, 0.033, 0.7561], ["O", "1a", 0.3848, 0.9749, 0.4373], ["O", "1a", 0.513, 0.6886, 0.7988], ["O", "1a", 0.5148, 0.8768, 0.1243], ["O", "1a", 0.5833, 0.4259, 0.4327], ["O", "1a", 0.5988, 0.241, 0.1379], ["O", "1a", 0.7781, 0.8514, 0.3924], ["O", "1a", 0.7819, 0.0361, 0.6988], ["O", "1a", 0.8392, 0.3957, 0.7204], ["O", "1a", 0.8515, 0.6028, 0.0351], ["O", "1a", 0.9791, 0.325, 0.4032]], "relaxed_in": "r²SCAN+U (U = 1 eV on Cr)", "starting_structure": "a calculated one from the Alexandria database"}, "values": {"magnetic_order": "antiferromagnetic", "kind_of_order_is_decided_in_this_method": true, "net_moment_μB_per_formula_unit": 0.0, "site_moments_μB": {"Cr1": [2.43, -2.43], "Cr2": [2.42, -2.42]}, "list_of_orders": [{"order": "the ground state's order (spins opposed in none of the Cr1–Cr2 pairs at 3.20 Å, none at 4.98 Å, none at 5.24 Å and all at 5.28 Å)", "energy_meV_per_magnetic_atom": -1.0}, {"order": "spins opposed in none of the Cr1–Cr2 pairs at 3.20 Å, all at 4.98 Å, none at 5.24 Å and all at 5.28 Å", "energy_meV_per_magnetic_atom": -0.7}, {"order": "parallel spins", "energy_meV_per_magnetic_atom": 0}, {"order": "spins opposed in none of the Cr1–Cr2 pairs at 3.20 Å, none at 4.98 Å, all at 5.24 Å and all at 5.28 Å", "energy_meV_per_magnetic_atom": 0.1}, {"order": "spins opposed in all of the Cr1–Cr2 pairs at 3.20 Å, none at 4.98 Å, all at 5.24 Å and all at 5.28 Å", "energy_meV_per_magnetic_atom": 1.3}]}, "ground_state": {"method": "r²SCAN+U", "program": "dft", "energy_above_hull_meV_per_atom": 19}, "notes_on_the_results": {"notes": ["By their coarse meshes of k-points, the list's energies can be several meV off.", "Spins are parallel out to 5.24 Å, and opposed in all of the Cr1–Cr2 pairs at 5.28 Å and in none at 6.06 Å. The spins form (2 −1 0) layers 1.1 to 1.5 Å apart, two up and two down.", "This is the lowest state found from 17 collinear starts. The list's distances and energies, per Cr, are from rougher runs with fewer k-points, on the structure relaxed from parallel spins. With the full k-points, and relaxed only where that promised a gain, this state lies 1.0 meV per Cr below parallel spins. Relaxing this order promised next to no gain, so its structure is the one to which the parallel start relaxed. The list leaves out further states, from +0.4 up."]}}